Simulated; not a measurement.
{"formula": "C6H4CsNO3", "space_group": "P2_1/c", "property": "effective masses", "method": {"name": "r²SCAN+rVV10 without spin–orbit coupling or phonons, as the bare bands' conductivity masses, averaged over each edge's carriers at 300 K", "program": "The DFT code and BoltzTraP2 26.3.1"}, "notes": ["A carrier's mass is the harmonic mean over directions.", "The distance to the next band is the least at one k-point, among the states within 0.1 eV of the edge.", "A density-of-states mass gives the effective density of states at 300 K, and can lie under the conductivity mass where a band isn't parabolic.", "Coordinates of k are in the reciprocal axes of the conventional cell.", "The remaining notes are on the crystal's structure and ground state.", "The gap in r²SCAN+rVV10 is typically 20 to 30% too narrow, by our tests."], "caution": "Some of these results are doubtful; see the notes after them.", "values": {"electron_mass_mₑ": 6.3, "electron_masses_by_direction_mₑ": {"at 10° from a": 4.5, "at 10° from the normal to the ab plane": 7.0, "along b": 9.2}, "electron_density_of_states_mass_mₑ": 5.3, "effective_density_of_conduction_states_at_300_K_per_cm3": 3e+20, "conduction_bottom_at": "zone-boundary point k = (0.5, 0, 0)", "distance_to_the_next_conduction_band_eV": 0.0, "hole_mass_mₑ": 15, "hole_masses_by_direction_mₑ": {"along b": 7.2, "at 9° from the normal to the ab plane": 29, "at 9° from a": 47}, "hole_density_of_states_mass_mₑ": 16, "effective_density_of_valence_states_at_300_K_per_cm3": 1.6e+21, "valence_top_at": "near k = (0.39, 0.39, 0)", "distance_to_the_next_valence_band_eV": 0.0}, "structure": {"cell": {"a": 8.124, "b": 7.637, "c": 11.691, "beta": 91.81}, "sites": [["Cs", "4e", 0.0095, 0.1448, 0.1293], ["C", "4e", 0.2112, 0.6348, 0.1298], ["C", "4e", 0.2638, 0.1539, 0.3862], ["C", "4e", 0.337, 0.0095, 0.3405], ["C", "4e", 0.3615, 0.2038, 0.93], ["C", "4e", 0.397, 0.6327, 0.1226], ["C", "4e", 0.4906, 0.0041, 0.6632], ["O", "4e", 0.1438, 0.4945, 0.1576], ["O", "4e", 0.1415, 0.7204, 0.6112], ["O", "4e", 0.3035, 0.0677, 0.9731], ["N", "4e", 0.4704, 0.7235, 0.5788], ["H", "4e", 0.131, 0.1659, 0.3904], ["H", "4e", 0.2613, 0.5952, 0.8044], ["H", "4e", 0.3979, 0.6213, 0.5483], ["H", "4e", 0.4294, 0.1172, 0.6975]], "relaxed_in": "r²SCAN+rVV10", "starting_structure": "a measured one from the Crystallography Open Database"}, "ground_state": {"method": "r²SCAN+rVV10", "program": "dft", "energy_above_hull_meV_per_atom": 153, "magnetic_order": "none"}, "notes_on_the_results": {"notes": ["The remaining notes are on the crystal's structure and ground state.", "Its volume ends 5% smaller than in the measured structure from which it began."], "on_the_method": {"known_error": "We have no test on bands as narrow as its electrons' and holes', whose masses depend strongly on the functional, and whose real carriers often hop as small polarons."}}, "run_times": {"this_property": ["r²SCAN+rVV10 single point with band energies, 6 runs (60 atoms, 18 k-points): from 10 s (bands at 1 k-point) to 79 s (bands at 320 k-points) on 16 vCPUs (AMD EPYC), summing to 4.5 min.", "BoltzTraP2, band interpolation and Boltzmann transport (60 atoms, 10 bands, 248 irreducible k-points): 3 s on 4 vCPUs (AMD EPYC).", "Together these used 72 vCPU-minutes."]}}